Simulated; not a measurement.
{"material": "amorphous Zn₀.₆Hf₀.₄O₁.₄ on GaN", "family": "amorphous insulators on GaN and silicon carbide", "design": {"channel": "GaN", "host": "Zn", "guest": "Hf", "share": 0.4, "nitrogen": 0}, "what": "band alignment of amorphous Zn₀.₆Hf₀.₄O₁.₄ on GaN(0001)", "method": "The line-up is the mean of 10 stacks in r²SCAN, and the insulator's edges are the median of 6 vibrating cells in dielectric-dependent PBE0. All were quenched with the learned potential PET-MAD. The channel's edges are HSE06's, with spin–orbit coupling. The code is our DFT code, but for the channel's lattice and spin–orbit shift and the permittivity, which are VASP's. The interfaces are abrupt, with no interlayer. A stack has a gap if r²SCAN gives it over 0.3 eV at its one k-point. The others are averaged in, and the barriers are unsound if they are the majority. The optical permittivity is from r²SCAN in VASP.", "check_against_measurements": {"summary": "Barriers for holes were compared with 18 photoemission values from three groups, mostly of simple oxides on GaN. A change of insulator within one group's values was 0.63 eV off, against 1.03 eV for predicting no change, but among the metal oxides alone it was hardly better than predicting no change. Barriers for electrons failed the same check (1.6 eV off, no better than no change), and oxynitrides, the interface's own dipole and the other properties are unchecked.", "properties": {"barrier for holes": {"bar": "missed, with an error in a change of 0.63 eV, where 0.5 was allowed and predicting no change gives 1.03", "least_change_taken_as_resolved": "0.65 eV"}}, "failed": {"barrier for electrons": "an error in a change of 1.63 eV, against a bar of 0.50 and 1.60 for predicting no change"}}, "known_limit": "Against 12 measured cases on GaN and SiC, ten of this method's conduction edges were within about 0.8 eV, as often high as low. MgO's was about 3 eV too low, and that of an oxide of Al and Ti 1.5 eV too high. So a change in the barrier for electrons between insulators was no better than predicting none.", "caveats": ["By our own rule, a cell is partly crystallised if its cations' strongest Bragg peak is over half a perfect crystal's. Glassy ones have 0.15 to 0.4 of it, and some lie between.", "The hybrid's gaps of these glasses can miss those of real films by about 2 eV either way. Silica's is 9.9 eV against a measured 8.9 (Afanas'ev and Stesmans, 2000), and MgO's barriers on GaN are 2.3 eV for holes and 0.1 for electrons, against a measured 1.2 and 2.8 (Supardan and colleagues, 2019)."], "against_photoemission": "This very pair wasn't compared. In the check's ZnO on GaN, the barrier for holes is 0.71 eV below one group's measured value. This design may miss by another amount.", "percent_of_stacks_with_a_gap": 100.0, "channel_gap_ev": 3.154, "values": {"electron_barrier_ev": 0.772, "hole_barrier_ev": 0.688, "insulator_gap_ev": 4.614, "density_g_cm3": 7.384, "optical_permittivity": 4.039}, "standard_errors_of_sampling": {"electron_barrier_ev": 0.118, "hole_barrier_ev": 0.082, "insulator_gap_ev": 0.091, "density_g_cm3": 0.059, "optical_permittivity": 0.028}, "partly_crystallised_but_counted_with_the_rest": {"stacks": "0 of 10", "cells_of_the_glass": "0 of 6"}, "definitions": "The barrier for holes is the channel's valence edge less the insulator's, and that for electrons is the insulator's conduction edge less the channel's. By our own rule, the glass's valence edge passes over one filled level for every 20 anions, which in oxides usually puts it 0.2 to 0.7 eV under the highest, and with nitrogen can put it further. Its conduction edge passes over up to as many empty levels that are spread over fewer than ten atoms.", "run_times": ["r²SCAN and HSE06 on the channel's crystal in our DFT code (4 atoms): 11 s on 16 vCPUs (Intel Xeon).", "melt, quench and vibrations of the glass with PET-MAD, 6 runs (120 atoms): 1,424 to 3,411 s each on 4 vCPUs (AMD EPYC, Intel Xeon).", "r²SCAN relaxation of the glass in our DFT code, 6 runs (120 atoms): 256 to 557 s each on 16 vCPUs (AMD EPYC, Intel Xeon).", "levels of the glass in our DFT code, once with HSE06 and twice with dielectric-dependent PBE0, 6 runs (120 atoms): 662 to 1,218 s each on 16 vCPUs (AMD EPYC, Intel Xeon).", "melt and quench of the insulator on the channel with PET-MAD, 10 runs (297 atoms): 763 to 1,888 s each on 16 vCPUs (AMD EPYC, Intel Xeon).", "r²SCAN relaxation of the stack in our DFT code, 10 runs (387 atoms): 514 to 1,544 s each on 16 vCPUs (AMD EPYC, Intel Xeon)."]}